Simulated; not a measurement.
{"formula": "Ti5AlGe3", "space_group": "P6_3/mcm", "property": "electric field gradients and quadrupole couplings", "method": {"name": "r²SCAN", "program": "dft", "known_error": "In our tests on 74 crystals, none a known magnet or with a U, 83 quadrupole couplings lay typically 10% from the measured ones, but small ones can be far off, and in four salts with nearly degenerate d orbitals Fe's Mössbauer splittings were mostly 1.6 to 3 times too large."}, "notes": ["The gradients are for atoms at rest. Vzz is the tensor's principal value of largest size. A coupling is the size of eQVzz/h, for the isotope's tabulated quadrupole moment Q (Stone, IAEA, INDC(NDS)-0833, 2021). A site's number counts its element's sites in the structure's order."], "caution": "Some of these results are doubtful; see the notes after them.", "values": {"sites": {"Ti1": {"Vzz_1e21_V_per_m2": -0.36, "asymmetry": 0.0, "isotope": "49Ti", "quadrupole_coupling_size_MHz": 2.13, "highest_NQR_line_MHz": 0.457}, "Ti2": {"Vzz_1e21_V_per_m2": 0.79, "asymmetry": 0.78, "isotope": "49Ti", "quadrupole_coupling_size_MHz": 4.72, "highest_NQR_line_MHz": 0.946}, "Ge": {"Vzz_1e21_V_per_m2": -5.95, "asymmetry": 0.61, "isotope": "73Ge", "quadrupole_coupling_size_MHz": 28.2, "highest_NQR_line_MHz": 4.55}, "Al": {"Vzz_1e21_V_per_m2": -0.46, "asymmetry": 0.0, "Vzz_axis": "along c (towards a neighbouring Al)", "isotope": "27Al", "quadrupole_coupling_size_MHz": 1.64, "highest_NQR_line_MHz": 0.491}}}, "structure": {"cell": {"a": 7.796, "c": 5.355}, "sites": [["Ti", "4d", "1/3", "2/3", 0], ["Ti", "6g", 0.2819, 0, 0.25], ["Ge", "6g", 0.6185, 0, 0.25], ["Al", "2b", 0, 0, 0]], "relaxed_in": "r²SCAN", "starting_structure": "a guess, made by putting other elements into a known structure and scaling its cell"}, "ground_state": {"method": "r²SCAN", "program": "dft", "energy_above_hull_meV_per_atom": 85, "magnetic_order": "antiferromagnetic"}, "notes_on_the_results": {"notes": ["By Löwdin's projections, Al's p orbital along the axis of Vzz holds 0.78 electrons, and the two across it 0.79 each on average. These counts move charge from anions to cations, so they compare only between sites with like neighbours, and to about 0.03 electron. In our tests an imbalance of under 0.2 electron followed the gradient poorly.", "At Ti1, Ti2 and Ge, a coarser mesh of k-points may change the gradient by up to a quarter, or by 0.04 × 10²¹ V/m² where it is small.", "The gradients are those of the magnetic state, whose order, uneven filling of the orbitals or slight distortion can give a site a gradient or an asymmetry that the structure's symmetry forbids. Where it makes a site's atoms differ, the largest is given. Vzz runs from +0.76 to +0.79 at Ti2 and from −5.95 to −5.59 at Ge. An NQR line leaves out the hyperfine field of that order, which would split it.", "The remaining notes are on the crystal's structure and ground state.", "Only some starts reach its moments, and DFT often gives such a metal moments that the real one lacks, so this one's may not be real."]}, "run_times": {"this_property": ["r²SCAN single point with electric field gradients, 2 runs (36 atoms, spin-polarised): 77 s (108 k-points) and 89 s (245 k-points) on 16 vCPUs (AMD EPYC).", "r²SCAN single point (36 atoms, 240 k-points, spin-polarised): 2.6 min on 16 vCPUs (AMD EPYC).", "Together these used 86 vCPU-minutes."]}}